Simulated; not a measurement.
{"material": "TiN on AlN(10-10)", "family": "contacts to nitride semiconductors", "design": {"semiconductor": "AlN", "face": "(10-10)", "contact": "TiN"}, "name": "TiN on AlN(10-10)", "semiconductor": "AlN", "semiconductor_face": "(10-10)", "contact": "TiN", "contact_structure": "rock salt", "contact_space_group": "Fm-3m", "spin": "none, so any magnetic order is left out", "terminating_element": null, "segregated_element": null, "method": "Periodic cells of alternating semiconductor and contact, each with two interfaces and its own orientation of the contact, which takes the strain. The learned potential PET-MAD chose each cell's endings and arrangement. Our DFT code then relaxed all but the semiconductor's middle in r²SCAN (PAW, 480 eV). A barrier joins r²SCAN's Fermi level to the bulk's HSE06 band edges through the electrostatic potential in that middle, with spin–orbit coupling in the valence edge. It and the interface energy are means of the cell's two interfaces. The interface energy is against the bulk semiconductor and the strained contact, whose strain energy is the learned potential's, at the chemical potentials given, which are in the middle of any range that is left free, and against the pure element for any added atoms. That with no reservoir has each cell at the potentials that favour it least, of those that the two crystals allow. A relaxation has settled once its forces are under 0.12 eV/Å and the next step promises under 0.03 eV, or once they are under 0.35 eV/Å and two steps have gained under 0.03 eV.", "check_against_measurements": {"summary": "This method failed its comparison with measurements on such contacts. Against published electron barriers of 13 contacts on GaN and AlN, it was 1.16 eV off (root mean square), though studies of n-type and p-type layers differ by more than that among themselves. Within one study, the difference between two contacts was 1.00 eV off, which is worse than the 0.42 eV of predicting none. AlGaN₂, BN, most compounds and interface energies are unchecked. That comparison came before the search was made to favour stoichiometric faces, and a rerun of most of its cases was still worse than predicting none. The calculated gaps of GaN and AlN are 3.15 and 5.61 eV, against a measured 3.43 (Liu et al., MRS Proceedings) and 6.02 (Physical Review B 82, 075208, 2010). So these values are this method's, and aren't known to be a real contact's.", "properties": {}}, "notes": ["with one cell, the barrier is that of the arrangement found, and another search could give a different one", "every interface is clean and at 0 K; the search lets the outer 3 to 4 Å of each crystal mix, which for a reactive metal can take up most or all of the contact, as that may be only 11 Å thick", "the search is short and can miss the lowest arrangement, and the barriers have no image lowering or band bending", "the k-mesh is shifted to leave out the zone's centre, so states at a band's very edge aren't sampled; a negative barrier means that the Fermi level lies in the band, and its size is rough", "VASP supplied the band edges' small steps from the k-mesh to the true extrema, and the spin–orbit shift"], "electron_barrier_eV": 2.83, "hole_barrier_eV": 2.78, "hse06_band_gap_eV": 5.61, "interface_energy_J_per_m2": 2.04, "interface_energy_with_no_reservoir_J_per_m2": 2.89, "values_are": "means over the cells", "cells_without_a_result": 0, "barrier_standard_error_eV": 0.27, "barrier_standard_error_is": "from the 0.27 eV by which such a contact's cells usually scatter", "chemical_potentials_against_the_elements_eV": {"Al": -1.63, "N": -1.63, "Ti": -2.27}, "cells": [{"contact_face": "(311)", "contact_strains_percent": [3.8, 0.2], "area_angstrom2": 61.8, "formula": "Al72N112Ti36", "electron_barrier_eV": 2.83, "hole_barrier_eV": 2.78, "interface_energy_J_per_m2": 2.04, "k_mesh": [4, 4, 1], "largest_force_eV_per_angstrom": 0.068, "relaxation_settled": true, "thickest_mixed_layer_angstrom": 0.0, "contact_atoms": 76, "contact_atoms_over_3.6_angstrom_from_the_semiconductors": 44, "structure_from_the_learned_potential": {"lattice_angstrom": [[6.212, 0.0, 0.0], [0.0, 9.947, 0.0], [-1.545, 2.795, 36.917]], "species": ["Ti", "Ti", "Ti", "Ti", "N", "N", "N", "N", "Ti", "Ti", "Ti", "Ti", "N", "N", "N", "N", "Ti", "Ti", "Ti", "Ti", "N", "N", "N", "N", "N", "N", "N", "N", "Al", "Al", "Al", "Al", "Al", "Al", "Al", "Al", "N", "N", "N", "N", "N", "N", "N", "N", "Al", "Al", "Al", "Al", "N", "N", "N", "N", "Al", "Al", "Al", "Al", "Al", "N", "Al", "N", "Al", "N", "Al", "N", "Al", "N", "Al", "N", "Al", "N", "Al", "N", "Al", "N", "Al", "N", "Al", "N", "Al", "N", "Al", "N", "Al", "N", "Al", "N", "Al", "N", "Al", "N", "Al", "N", "Al", "N", "Al", "N", "Al", "N", "Al", "N", "Al", "N", "Al", "N", "Al", "N", "Al", "N", "Al", "N", "Al", "N", "Al", "N", "Al", "N", "Al", "N", "Al", "N", "Al", "N", "Al", "N", "Al", "N", "Al", "N", "Al", "N", "Al", "N", "Al", "N", "Al", "N", "Al", "Al", "Al", "Al", "N", "N", "N", "N", "Al", "Al", "Al", "Al", "N", "N", "N", "N", "N", "N", "N", "N", "Al", "Al", "Al", "Al", "Al", "Al", "Al", "Al", "N", "N", "N", "N", "N", "N", "N", "N", "Ti", "Ti", "Ti", "Ti", "N", "N", "N", "N", "Ti", "Ti", "Ti", "Ti", "N", "N", "N", "N", "Ti", "Ti", "Ti", "Ti", "N", "N", "N", "N", "Ti", "Ti", "Ti", "Ti", "N", "N", "N", "N", "Ti", "Ti", "Ti", "Ti", "N", "N", "N", "N", "Ti", "Ti", "Ti", "Ti", "N", "N", "N", "N"], "cartesian_positions_angstrom": [[2.305, 3.146, -15.969], [5.411, 3.146, -15.969], [3.899, 8.12, -15.968], [0.793, 8.12, -15.968], [2.354, 9.442, -15.298], [5.46, 9.442, -15.298], [3.854, 4.468, -15.298], [0.748, 4.468, -15.298], [3.916, 0.827, -14.601], [2.291, 5.799, -14.602], [0.81, 0.827, -14.601], [5.396, 5.799, -14.602], [5.403, 2.218, -14.085], [3.909, 7.191, -14.088], [0.803, 7.191, -14.088], [2.297, 2.218, -14.085], [0.558, 3.447, -13.267], [3.664, 3.447, -13.267], [2.543, 8.421, -13.267], [5.649, 8.421, -13.267], [3.891, 9.817, -12.938], [0.785, 9.817, -12.938], [2.319, 4.847, -12.938], [5.425, 4.847, -12.938], [2.905, 8.041, -11.26], [6.011, 8.041, -11.26], [3.303, 3.067, -11.261], [0.197, 3.067, -11.261], [2.943, 4.97, -11.152], [3.265, 9.942, -11.15], [0.159, 9.942, -11.15], [6.048, 4.97, -11.152], [4.494, 7.452, -10.341], [4.821, 2.479, -10.341], [1.388, 7.452, -10.341], [1.715, 2.479, -10.341], [1.399, 5.577, -10.291], [1.703, 0.604, -10.29], [4.505, 5.577, -10.291], [4.808, 0.604, -10.29], [4.606, 8.056, -8.549], [1.5, 8.056, -8.549], [4.71, 3.083, -8.549], [1.604, 3.083, -8.549], [1.506, 4.979, -8.494], [1.598, 9.953, -8.494], [4.612, 4.979, -8.494], [4.704, 9.953, -8.494], [3.063, 5.572, -7.618], [6.169, 5.572, -7.618], [0.041, 0.599, -7.618], [3.146, 0.599, -7.618], [3.062, 7.471, -7.628], [6.168, 7.471, -7.628], [3.148, 2.497, -7.628], [0.042, 2.497, -7.628], [3.111, 0.013, -5.819], [3.099, 8.061, -5.838], [3.101, 4.986, -5.819], [3.112, 3.087, -5.838], [6.217, 0.013, -5.819], [6.205, 8.061, -5.838], [6.207, 4.986, -5.819], [6.218, 3.087, -5.838], [1.553, 7.475, -4.931], [1.553, 5.576, -4.931], [1.553, 2.501, -4.931], [1.553, 0.602, -4.931], [4.659, 7.475, -4.931], [4.659, 5.576, -4.931], [4.659, 2.501, -4.931], [4.659, 0.602, -4.931], [4.659, 0.014, -3.138], [4.659, 8.062, -3.138], [4.659, 4.988, -3.138], [4.659, 3.089, -3.138], [1.553, 0.014, -3.138], [1.553, 8.062, -3.138], [1.553, 4.988, -3.138], [1.553, 3.089, -3.138], [3.106, 7.475, -2.242], [3.106, 5.576, -2.242], [3.106, 2.501, -2.242], [3.106, 0.602, -2.242], [6.212, 7.475, -2.242], [6.212, 5.576, -2.242], [6.212, 2.501, -2.242], [6.212, 0.602, -2.242], [6.212, 0.014, -0.448], [6.212, 8.062, -0.448], [6.212, 4.988, -0.448], [6.212, 3.089, -0.448], [3.106, 0.014, -0.448], [3.106, 8.062, -0.448], [3.106, 4.988, -0.448], [3.106, 3.089, -0.448], [4.659, 7.475, 0.448], [4.659, 5.576, 0.448], [4.659, 2.501, 0.448], [4.659, 0.602, 0.448], [1.553, 7.475, 0.448], [1.553, 5.576, 0.448], [1.553, 2.501, 0.448], [1.553, 0.602, 0.448], [1.553, 0.014, 2.242], [1.553, 8.062, 2.242], [1.553, 4.988, 2.242], [1.553, 3.089, 2.242], [4.659, 0.014, 2.242], [4.659, 8.062, 2.242], [4.659, 4.988, 2.242], [4.659, 3.089, 2.242], [6.212, 7.475, 3.138], [6.212, 5.576, 3.138], [6.212, 2.501, 3.138], [6.212, 0.602, 3.138], [3.106, 7.475, 3.138], [3.106, 5.576, 3.138], [3.106, 2.501, 3.138], [3.106, 0.602, 3.138], [3.106, 0.014, 4.931], [3.106, 8.062, 4.931], [3.106, 4.988, 4.931], [3.106, 3.089, 4.931], [6.212, 0.014, 4.931], [6.212, 8.062, 4.931], [6.212, 4.988, 4.931], [6.212, 3.089, 4.931], [1.559, 7.475, 5.82], [1.558, 5.576, 5.837], [1.548, 2.501, 5.821], [1.548, 0.602, 5.837], [4.665, 7.475, 5.82], [4.663, 5.576, 5.837], [4.654, 2.501, 5.821], [4.654, 0.602, 5.837], [4.634, 9.959, 7.626], [4.685, 4.986, 7.626], [1.529, 9.959, 7.626], [1.579, 4.986, 7.626], [1.519, 3.088, 7.618], [4.696, 8.062, 7.617], [4.625, 3.089, 7.617], [1.59, 8.062, 7.617], [3.154, 7.475, 8.503], [6.167, 2.501, 8.504], [0.048, 7.475, 8.503], [3.062, 2.502, 8.504], [3.068, 0.602, 8.544], [3.145, 5.576, 8.544], [6.174, 0.602, 8.543], [0.039, 5.576, 8.544], [6.087, 3.096, 10.296], [3.236, 8.07, 10.295], [0.13, 8.07, 10.295], [2.982, 3.096, 10.296], [6.113, 9.969, 10.33], [0.103, 4.995, 10.329], [3.209, 4.994, 10.329], [3.007, 9.969, 10.33], [1.714, 7.498, 11.218], [4.82, 7.498, 11.218], [1.397, 2.524, 11.22], [4.503, 2.524, 11.22], [4.812, 5.6, 11.289], [4.508, 0.626, 11.29], [1.403, 0.626, 11.29], [1.706, 5.6, 11.289], [5.364, 8.355, 12.854], [2.258, 8.355, 12.854], [3.961, 3.383, 12.854], [0.855, 3.383, 12.854], [1.069, 9.79, 13.166], [5.152, 4.817, 13.163], [2.046, 4.816, 13.163], [4.175, 9.79, 13.166], [5.486, 1.045, 14.044], [2.38, 1.045, 14.044], [0.736, 6.019, 14.045], [3.842, 6.018, 14.045], [2.364, 7.419, 14.58], [0.75, 2.446, 14.58], [5.47, 7.419, 14.58], [3.856, 2.446, 14.58], [5.423, 3.765, 15.255], [2.318, 3.765, 15.255], [3.905, 8.739, 15.255], [0.8, 8.739, 15.256], [0.762, 5.086, 15.913], [3.868, 5.086, 15.913], [2.353, 0.113, 15.914], [5.459, 0.113, 15.914], [5.437, 6.46, 16.521], [2.331, 6.46, 16.521], [0.787, 1.486, 16.521], [3.893, 1.486, 16.521], [3.894, 7.794, 17.188], [0.788, 7.794, 17.188], [5.431, 2.821, 17.188], [2.325, 2.821, 17.188], [0.778, 4.17, 17.803], [3.884, 4.17, 17.803], [2.339, 9.143, 17.803], [5.445, 9.143, 17.803], [5.437, 5.52, 18.434], [2.331, 5.52, 18.434], [0.782, 0.547, 18.434], [3.887, 0.547, 18.434], [2.34, 1.89, 19.069], [5.446, 1.89, 19.069], [3.883, 6.863, 19.069], [0.778, 6.863, 19.069], [0.791, 3.242, 19.686], [3.897, 3.242, 19.686], [2.324, 8.214, 19.686], [5.43, 8.214, 19.686], [3.892, 9.549, 20.342], [0.786, 9.549, 20.342], [5.438, 4.575, 20.343], [2.332, 4.575, 20.343]]}, "structure_relaxed_in_r2scan": {"lattice_angstrom": [[6.212, 0.0, 0.0], [0.0, 9.947, 0.0], [-1.55, 2.839, 36.831]], "species": ["Ti", "Ti", "Ti", "Ti", "N", "N", "N", "N", "Ti", "Ti", "Ti", "Ti", "N", "N", "N", "N", "Ti", "Ti", "Ti", "Ti", "N", "N", "N", "N", "N", "N", "N", "N", "Al", "Al", "Al", "Al", "Al", "Al", "Al", "Al", "N", "N", "N", "N", "N", "N", "N", "N", "Al", "Al", "Al", "Al", "N", "N", "N", "N", "Al", "Al", "Al", "Al", "Al", "N", "Al", "N", "Al", "N", "Al", "N", "Al", "N", "Al", "N", "Al", "N", "Al", "N", "Al", "N", "Al", "N", "Al", "N", "Al", "N", "Al", "N", "Al", "N", "Al", "N", "Al", "N", "Al", "N", "Al", "N", "Al", "N", "Al", "N", "Al", "N", "Al", "N", "Al", "N", "Al", "N", "Al", "N", "Al", "N", "Al", "N", "Al", "N", "Al", "N", "Al", "N", "Al", "N", "Al", "N", "Al", "N", "Al", "N", "Al", "N", "Al", "N", "Al", "N", "Al", "N", "Al", "N", "Al", "N", "Al", "Al", "Al", "Al", "N", "N", "N", "N", "Al", "Al", "Al", "Al", "N", "N", "N", "N", "N", "N", "N", "N", "Al", "Al", "Al", "Al", "Al", "Al", "Al", "Al", "N", "N", "N", "N", "N", "N", "N", "N", "Ti", "Ti", "Ti", "Ti", "N", "N", "N", "N", "Ti", "Ti", "Ti", "Ti", "N", "N", "N", "N", "Ti", "Ti", "Ti", "Ti", "N", "N", "N", "N", "Ti", "Ti", "Ti", "Ti", "N", "N", "N", "N", "Ti", "Ti", "Ti", "Ti", "N", "N", "N", "N", "Ti", "Ti", "Ti", "Ti", "N", "N", "N", "N"], "cartesian_positions_angstrom": [[2.299, 3.152, -15.944], [5.405, 3.152, -15.944], [3.91, 8.125, -15.944], [0.804, 8.125, -15.944], [2.351, 9.44, -15.264], [5.457, 9.44, -15.264], [3.859, 4.467, -15.264], [0.753, 4.467, -15.264], [3.918, 0.826, -14.554], [2.293, 5.798, -14.553], [0.812, 0.826, -14.554], [5.399, 5.798, -14.553], [5.399, 2.238, -14.063], [3.918, 7.211, -14.064], [0.812, 7.211, -14.064], [2.293, 2.238, -14.063], [0.599, 3.436, -13.277], [3.705, 3.436, -13.277], [2.506, 8.41, -13.276], [5.612, 8.41, -13.276], [3.893, 9.821, -12.928], [0.787, 9.821, -12.928], [2.317, 4.848, -12.928], [5.423, 4.848, -12.927], [2.91, 8.053, -11.249], [6.016, 8.053, -11.249], [3.301, 3.079, -11.249], [0.196, 3.079, -11.249], [2.944, 4.97, -11.16], [3.268, 9.944, -11.16], [0.162, 9.944, -11.16], [6.05, 4.97, -11.16], [4.494, 7.46, -10.354], [4.824, 2.487, -10.354], [1.388, 7.46, -10.354], [1.718, 2.487, -10.354], [1.398, 5.586, -10.288], [1.708, 0.612, -10.288], [4.504, 5.586, -10.288], [4.814, 0.612, -10.288], [4.609, 8.063, -8.542], [1.503, 8.063, -8.542], [4.708, 3.089, -8.542], [1.603, 3.089, -8.542], [1.506, 4.985, -8.504], [1.6, 9.958, -8.504], [4.612, 4.985, -8.504], [4.706, 9.958, -8.504], [3.063, 5.576, -7.615], [6.169, 5.576, -7.615], [0.042, 0.603, -7.615], [3.148, 0.603, -7.615], [3.064, 7.475, -7.634], [6.17, 7.475, -7.634], [3.148, 2.502, -7.634], [0.042, 2.502, -7.634], [3.111, 0.014, -5.825], [3.099, 8.062, -5.835], [3.1, 4.987, -5.825], [3.112, 3.089, -5.835], [6.217, 0.014, -5.826], [6.205, 8.062, -5.835], [6.206, 4.987, -5.826], [6.218, 3.089, -5.835], [1.553, 7.475, -4.931], [1.553, 5.576, -4.931], [1.553, 2.501, -4.931], [1.553, 0.602, -4.931], [4.659, 7.475, -4.931], [4.659, 5.576, -4.931], [4.659, 2.501, -4.931], [4.659, 0.602, -4.931], [4.659, 0.014, -3.138], [4.659, 8.062, -3.138], [4.659, 4.988, -3.138], [4.659, 3.089, -3.138], [1.553, 0.014, -3.138], [1.553, 8.062, -3.138], [1.553, 4.988, -3.138], [1.553, 3.089, -3.138], [3.106, 7.475, -2.242], [3.106, 5.576, -2.242], [3.106, 2.501, -2.242], [3.106, 0.602, -2.242], [6.212, 7.475, -2.242], [6.212, 5.576, -2.242], [6.212, 2.501, -2.242], [6.212, 0.602, -2.242], [6.212, 0.014, -0.448], [6.212, 8.062, -0.448], [6.212, 4.988, -0.448], [6.212, 3.089, -0.448], [3.106, 0.014, -0.448], [3.106, 8.062, -0.448], [3.106, 4.988, -0.448], [3.106, 3.089, -0.448], [4.659, 7.475, 0.448], [4.659, 5.576, 0.448], [4.659, 2.501, 0.448], [4.659, 0.602, 0.448], [1.553, 7.475, 0.448], [1.553, 5.576, 0.448], [1.553, 2.501, 0.448], [1.553, 0.602, 0.448], [1.553, 0.014, 2.242], [1.553, 8.062, 2.242], [1.553, 4.988, 2.242], [1.553, 3.089, 2.242], [4.659, 0.014, 2.242], [4.659, 8.062, 2.242], [4.659, 4.988, 2.242], [4.659, 3.089, 2.242], [6.212, 7.475, 3.138], [6.212, 5.576, 3.138], [6.212, 2.501, 3.138], [6.212, 0.602, 3.138], [3.106, 7.475, 3.138], [3.106, 5.576, 3.138], [3.106, 2.501, 3.138], [3.106, 0.602, 3.138], [3.106, 0.014, 4.931], [3.106, 8.062, 4.931], [3.106, 4.988, 4.931], [3.106, 3.089, 4.931], [6.212, 0.014, 4.931], [6.212, 8.062, 4.931], [6.212, 4.988, 4.931], [6.212, 3.089, 4.931], [1.559, 7.474, 5.827], [1.558, 5.576, 5.834], [1.547, 2.501, 5.827], [1.548, 0.602, 5.834], [4.664, 7.474, 5.827], [4.664, 5.576, 5.834], [4.653, 2.501, 5.827], [4.654, 0.602, 5.834], [4.632, 9.959, 7.632], [4.686, 4.986, 7.632], [1.526, 9.959, 7.632], [1.58, 4.986, 7.631], [1.516, 3.089, 7.616], [4.697, 8.062, 7.616], [4.622, 3.089, 7.616], [1.591, 8.062, 7.616], [3.154, 7.476, 8.513], [6.164, 2.502, 8.513], [0.048, 7.476, 8.513], [3.058, 2.502, 8.513], [3.066, 0.603, 8.539], [3.146, 5.576, 8.538], [6.172, 0.603, 8.539], [0.04, 5.576, 8.538], [6.077, 3.099, 10.291], [3.241, 8.073, 10.291], [0.135, 8.073, 10.291], [2.971, 3.099, 10.291], [6.103, 9.969, 10.341], [0.11, 4.995, 10.341], [3.216, 4.995, 10.341], [2.997, 9.969, 10.341], [1.718, 7.497, 11.228], [4.824, 7.497, 11.228], [1.389, 2.523, 11.228], [4.495, 2.523, 11.228], [4.815, 5.604, 11.276], [4.504, 0.63, 11.276], [1.398, 0.63, 11.276], [1.709, 5.604, 11.276], [5.358, 8.366, 12.841], [2.252, 8.366, 12.841], [3.962, 3.393, 12.841], [0.856, 3.393, 12.841], [1.056, 9.806, 13.17], [5.159, 4.832, 13.169], [2.053, 4.832, 13.169], [4.162, 9.806, 13.17], [5.494, 1.029, 14.017], [2.388, 1.029, 14.017], [0.722, 6.003, 14.018], [3.828, 6.003, 14.018], [2.38, 7.441, 14.548], [0.729, 2.467, 14.549], [5.486, 7.441, 14.548], [3.835, 2.467, 14.549], [5.42, 3.774, 15.227], [2.314, 3.774, 15.227], [3.901, 8.748, 15.227], [0.796, 8.748, 15.227], [0.76, 5.082, 15.882], [3.866, 5.082, 15.882], [2.35, 0.108, 15.882], [5.456, 0.108, 15.882], [5.432, 6.476, 16.478], [2.326, 6.476, 16.478], [0.784, 1.502, 16.478], [3.89, 1.502, 16.478], [3.904, 7.769, 17.151], [0.798, 7.769, 17.151], [5.418, 2.795, 17.15], [2.312, 2.795, 17.15], [0.77, 4.192, 17.76], [3.876, 4.192, 17.76], [2.339, 9.166, 17.76], [5.445, 9.166, 17.76], [5.438, 5.568, 18.397], [2.332, 5.568, 18.397], [0.777, 0.595, 18.396], [3.882, 0.595, 18.396], [2.338, 1.924, 19.03], [5.444, 1.924, 19.03], [3.878, 6.898, 19.03], [0.772, 6.898, 19.03], [0.804, 3.289, 19.637], [3.91, 3.289, 19.637], [2.307, 8.262, 19.637], [5.413, 8.262, 19.637], [3.886, 9.584, 20.29], [0.78, 9.584, 20.29], [5.436, 4.61, 20.291], [2.33, 4.61, 20.29]]}}], "notes_on_the_results": {"notes": ["the search could add or remove atoms at the chemical potentials given, as if from a reservoir, and the interface energy includes what that gained; had the two crystals been their only source, with pure elements left over, the same cells would give 2.89 J/m², or less if those elements reacted in turn"]}, "run_times": ["structure search with the learned potential PET-MAD, 2 runs (116 to 220 atoms): 732 to 960 s each on 16 vCPUs (AMD EPYC).", "r²SCAN relaxation in our DFT code (220 atoms): 185 s on 16 vCPUs (AMD EPYC).", "r²SCAN single point in our DFT code (220 atoms): 756 s on 16 vCPUs (AMD EPYC)."]}